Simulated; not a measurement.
{"material": "amorphous SiO₂/largely crystalline HfO₂ with an oxide layer of Mo", "family": "dipole layers between amorphous silica and largely crystalline hafnia", "design": {"dopant": "Mo", "codopant": null, "share": 50}, "added_cations_1e14_per_cm2": {"Mo": 7.26}, "method": "Learned potentials made this structure. NEP89 quenched the two films, and PET-MAD relaxed them, and then, with every mass set to 25 u, melted the middle of the stack at 5000 K, held it at 3200 K for 4.5 ps, cooled it to 1400 K in 9 ps and then to 100 K, and relaxed it. r²SCAN at 500 eV (PAW, Γ point, dipole correction) then relaxed it for up to 12 steps, towards 0.12 eV/Å. Atoms tagged 0 stayed where the potentials put them, and those tagged 2 moved as one body. The undoped stacks' and crystalline oxides' values were calculated beforehand in the DFT code, with the same PAW files. A threshold shift is the vacuum step of a blank, which is the same stack with a layer of HfO₂, less this stack's.", "check_against_measurements": "This method missed its check: for six elements, differences between mean shifts were 0.32 V off, where 0.25 was allowed and predicting no change gives 0.44. That supports a large change's direction, and not its size. The other quantities are unchecked. No measured shift was compared for Mo.", "limits": "There is no silicon channel, gate metal or fixed charge, and the layer was put at the interface by hand. The potentials have no explicit long-range electrostatics. PET-MAD's energies favour large dipoles more than r²SCAN's do, so it probably exaggerates differences between layers. The slab's free faces can set its gap. The melt's height is fixed by an assumed volume for each oxide, which the added thickness mostly repeats.", "note": "This is one small glass. Its step scatters from glass to glass by 0.6 to 1.2 V, depending on the layer, so only the mean of many is a prediction. A state's shares are as the DFT code divides it among the atoms, and another division would give other shares.", "zero_of_the_shifts": "The blank only adds HfO₂ to HfO₂, which should shift nothing, yet its vacuum step lies 0.26 ± 0.05 V from that of the stack with no layer, for an unknown cause. So the zero of these shifts is unsure by about that much, and those from the blank were mostly more negative than the measured ones. This layer's mean shift is negative from the blank and positive from the stack with no layer, so the calculation doesn't show which way it moves a threshold.", "threshold_shift_of_all_cells_V": {"mean": -0.252, "standard_error": 0.083, "cells": 124, "mean_from_the_stack_with_no_layer": 0.008}, "r2SCAN": {"vacuum_step_hafnia_less_silica_eV": -2.241, "slab_gap_eV": 1.239, "highest_filled_state_shares": {"O": 0.38, "Si": 0.0, "Hf": 0.04, "Mo": 0.58}, "lowest_empty_state_shares": {"O": 0.4, "Si": 0.0, "Hf": 0.03, "Mo": 0.57}, "threshold_shift_V": 1.012, "largest_force_left_eV_per_angstrom": 1.191, "dopants": {"Mo": {"effective_coordination_number": 3.97, "oxygen_bond_angstrom": 1.81, "share_of_its_oxygens_on_Si": 0.03, "share_of_its_oxygens_on_Hf": 0.57}}, "Si_O_Si_bridges": 46, "oxygens_on_one_Si": 4, "O_O_bonds": 1}, "structure_from_the_learned_potentials": {"cell_angstrom": [10.5, 10.5, 31.0], "elements": "O Si O O Si Si O O O O O Si O Si O Si O O Si O O O O Si Si O Si O Si O Si O O O Si Si O O Si O O O Si O Si O Si Si Si O O O Si Si O O O Si O O O O O O O Si O O O O O O O O O Hf Hf O O O O O O O O Hf O O O O O O O Hf O O O O O O Hf Hf O O O O Hf O Hf Hf O O O Hf Hf O O O O Hf O O O Hf O Hf O O O Hf Hf Hf O Hf O Hf O Hf Hf Hf Hf O O Hf O O Mo O Mo Mo O O O O O Mo O O O O Mo O O Mo O Mo O O O O O Mo O O O O", "tags": "10000011001001100010110110111100101010111001000100110000111000100000101021221112222212211222121221111221111112211112122111212222222222111122111111111111111111111111111111111111", "positions_angstrom": [[8.424, 9.391, 9.699], [5.124, 1.172, 6.291], [5.323, 3.706, 8.629], [8.865, 1.651, 5.994], [7.66, 2.62, 6.513], [10.136, 1.412, 6.964], [10.302, 0.301, 12.366], [3.619, 0.41, 10.627], [8.237, 4.099, 6.26], [4.528, 6.225, 8.635], [10.109, 8.149, 12.595], [8.641, 9.618, 8.121], [7.549, 8.554, 5.269], [3.69, 1.148, 12.084], [3.231, 2.68, 11.934], [0.167, 6.698, 8.655], [8.772, 8.165, 7.419], [3.753, 8.69, 9.096], [2.879, 9.999, 9.496], [9.89, 0.076, 7.842], [9.839, 4.148, 10.218], [5.214, 1.147, 12.619], [0.75, 8.021, 7.859], [9.478, 7.06, 11.595], [0.58, 9.424, 12.584], [2.434, 0.303, 8.155], [7.277, 8.657, 10.588], [7.941, 7.49, 11.462], [2.338, 3.576, 10.953], [3.288, 4.434, 10.01], [5.025, 7.752, 8.679], [9.002, 6.321, 5.45], [6.246, 1.743, 10.319], [10.246, 2.674, 7.992], [9.365, 1.53, 11.928], [6.013, 2.256, 8.826], [1.837, 9.122, 11.559], [3.163, 4.462, 7.232], [10.352, 2.742, 9.584], [1.366, 4.522, 11.85], [6.532, 9.787, 11.436], [3.552, 1.296, 5.911], [1.809, 5.321, 6.929], [2.815, 0.49, 13.278], [9.44, 5.14, 6.479], [1.423, 5.681, 8.482], [2.34, 0.419, 6.545], [10.256, 4.323, 11.794], [8.935, 7.883, 5.81], [7.305, 10.165, 7.396], [1.432, 9.547, 10.199], [9.852, 2.951, 12.55], [4.047, 4.688, 8.624], [1.264, 8.144, 6.31], [5.156, 1.198, 7.929], [0.493, 4.634, 6.209], [6.207, 7.88, 9.715], [6.48, 0.881, 11.673], [9.463, 1.597, 10.307], [9.471, 5.82, 7.956], [0.996, 1.225, 6.139], [10.416, 8.448, 5.406], [9.53, 5.634, 12.355], [2.024, 6.709, 6.063], [6.22, 2.295, 5.801], [6.49, 9.203, 6.348], [7.465, 2.416, 8.117], [5.609, 8.139, 7.204], [10.266, 7.042, 10.176], [2.268, 9.375, 6.022], [1.407, 2.584, 10.047], [5.518, 10.246, 5.613], [4.53, 5.064, 25.681], [0.611, 8.236, 17.866], [7.014, 10.312, 23.913], [8.489, 3.313, 25.3], [9.658, 6.604, 21.663], [3.3, 1.685, 21.258], [6.422, 10.244, 17.06], [1.764, 3.309, 23.914], [4.532, 8.561, 25.678], [7.011, 3.314, 23.918], [9.736, 3.321, 23.713], [4.532, 1.562, 25.678], [0.121, 8.588, 21.927], [5.899, 5.064, 24.208], [4.489, 10.315, 23.721], [8.657, 5.743, 18.594], [7.912, 9.971, 20.937], [1.764, 6.809, 23.917], [2.09, 1.557, 25.728], [9.784, 1.565, 25.666], [8.621, 4.721, 21.225], [0.651, 5.06, 24.2], [5.492, 10.412, 20.014], [7.344, 8.564, 25.729], [2.089, 5.057, 25.73], [9.083, 9.768, 16.1], [4.603, 1.484, 17.901], [5.539, 8.572, 21.993], [10.027, 3.295, 21.625], [0.654, 8.559, 24.197], [4.486, 6.815, 23.722], [2.105, 2.017, 18.159], [7.856, 7.092, 20.906], [6.294, 5.456, 18.169], [4.406, 6.369, 18.33], [3.948, 9.669, 16.311], [1.711, 8.56, 19.88], [0.654, 1.559, 24.196], [7.345, 1.562, 25.728], [6.032, 3.288, 20.215], [5.704, 1.474, 22.114], [6.573, 8.567, 20.233], [4.415, 3.332, 21.62], [2.09, 8.561, 25.728], [8.58, 1.842, 21.442], [7.013, 6.812, 23.918], [1.767, 10.31, 23.911], [4.018, 6.78, 21.638], [2.953, 6.995, 19.615], [5.428, 6.661, 20.189], [9.783, 5.065, 25.674], [6.953, 1.408, 20.394], [9.784, 8.561, 25.669], [8.49, 6.811, 25.301], [4.484, 3.318, 23.723], [9.737, 6.814, 23.712], [7.342, 5.062, 25.731], [3.235, 3.308, 25.307], [8.49, 10.311, 25.298], [5.901, 1.562, 24.206], [9.74, 10.313, 23.712], [3.236, 10.309, 25.304], [3.196, 1.799, 15.701], [6.908, 5.173, 20.311], [0.489, 1.527, 22.121], [0.236, 8.646, 15.86], [3.236, 6.809, 25.307], [5.902, 8.563, 24.206], [4.182, 10.468, 21.629], [5.807, 5.071, 22.081], [0.456, 5.085, 22.096], [9.737, 10.471, 21.626], [1.399, 10.226, 16.396], [1.069, 9.433, 14.137], [7.552, 5.838, 16.709], [3.658, 6.715, 16.518], [2.56, 5.799, 15.38], [4.569, 10.031, 17.817], [2.944, 8.735, 21.515], [1.082, 6.82, 15.26], [0.693, 1.792, 14.688], [2.385, 4.202, 16.19], [10.012, 1.424, 17.348], [8.009, 0.575, 16.878], [0.115, 7.074, 19.93], [9.195, 7.053, 16.56], [5.308, 8.353, 18.428], [7.717, 1.736, 15.722], [3.893, 3.027, 17.089], [7.846, 1.313, 12.398], [7.912, 4.485, 15.792], [0.571, 1.511, 18.706], [7.812, 1.313, 18.606], [9.469, 7.383, 18.416], [0.435, 10.437, 19.82], [3.286, 4.96, 21.528], [3.3, 5.616, 13.885], [3.822, 4.341, 18.372], [5.166, 3.606, 16.175], [1.958, 0.742, 14.945], [0.044, 2.908, 19.676], [8.236, 8.589, 18.719], [6.519, 6.833, 15.809], [3.05, 9.768, 18.902]]}, "structure_after_r2SCAN": {"cell_angstrom": [10.5, 10.5, 31.0], "elements": "O Si O O Si Si O O O O O Si O Si O Si O O Si O O O O Si Si O Si O Si O Si O O O Si Si O O Si O O O Si O Si O Si Si Si O O O Si Si O O O Si O O O O O O O Si O O O O O O O O O Hf Hf O O O O O O O O Hf O O O O O O O Hf O O O O O O Hf Hf O O O O Hf O Hf Hf O O O Hf Hf O O O O Hf O O O Hf O Hf O O O Hf Hf Hf O Hf O Hf O Hf Hf Hf Hf O O Hf O O Mo O Mo Mo O O O O O Mo O O O O Mo O O Mo O Mo O O O O O Mo O O O O", "tags": "10000011001001100010110110111100101010111001000100110000111000100000101021221112222212211222121221111221111112211112122111212222222222111122111111111111111111111111111111111111", "positions_angstrom": [[8.421, 9.394, 9.695], [5.124, 1.172, 6.291], [5.323, 3.706, 8.629], [8.865, 1.651, 5.994], [7.66, 2.62, 6.513], [10.136, 1.412, 6.964], [10.408, 0.259, 12.497], [3.681, 0.43, 10.582], [8.237, 4.099, 6.26], [4.528, 6.225, 8.635], [10.209, 8.104, 12.614], [8.641, 9.618, 8.121], [7.549, 8.554, 5.269], [3.777, 1.158, 12.042], [3.261, 2.673, 11.923], [0.167, 6.698, 8.655], [8.772, 8.165, 7.419], [3.753, 8.69, 9.096], [2.888, 10.004, 9.499], [9.89, 0.076, 7.842], [9.854, 4.085, 10.251], [5.294, 1.198, 12.595], [0.75, 8.021, 7.859], [9.522, 7.048, 11.621], [0.699, 9.369, 12.683], [2.434, 0.303, 8.155], [7.288, 8.648, 10.59], [7.995, 7.525, 11.487], [2.377, 3.589, 10.953], [3.319, 4.469, 10.028], [5.025, 7.752, 8.679], [9.002, 6.321, 5.45], [6.298, 1.744, 10.307], [10.246, 2.674, 7.992], [9.482, 1.465, 11.974], [6.013, 2.256, 8.826], [1.901, 9.103, 11.574], [3.163, 4.462, 7.232], [10.407, 2.708, 9.59], [1.399, 4.518, 11.857], [6.528, 9.782, 11.423], [3.552, 1.296, 5.911], [1.809, 5.321, 6.929], [2.94, 0.409, 13.198], [9.44, 5.14, 6.479], [1.423, 5.681, 8.482], [2.34, 0.419, 6.545], [10.289, 4.294, 11.82], [8.935, 7.883, 5.81], [7.305, 10.165, 7.396], [1.449, 9.564, 10.207], [9.943, 2.904, 12.579], [4.047, 4.688, 8.624], [1.264, 8.144, 6.31], [5.156, 1.198, 7.929], [0.493, 4.634, 6.209], [6.22, 7.861, 9.715], [6.551, 0.879, 11.657], [9.62, 1.513, 10.35], [9.471, 5.82, 7.956], [0.996, 1.225, 6.139], [10.416, 8.448, 5.406], [9.541, 5.605, 12.353], [2.024, 6.709, 6.063], [6.22, 2.295, 5.801], [6.49, 9.203, 6.348], [7.465, 2.416, 8.117], [5.609, 8.139, 7.204], [10.277, 7.024, 10.18], [2.268, 9.375, 6.022], [1.479, 2.617, 9.998], [5.518, 10.246, 5.613], [5.373, 4.85, 25.796], [1.57, 7.952, 17.908], [7.858, 10.099, 24.028], [9.332, 3.099, 25.415], [10.522, 6.374, 21.719], [4.148, 1.443, 21.4], [7.153, 10.062, 17.074], [2.608, 3.096, 24.029], [5.375, 8.348, 25.792], [7.855, 3.1, 24.033], [10.58, 3.108, 23.828], [5.376, 1.349, 25.793], [0.959, 8.364, 22.049], [6.743, 4.85, 24.323], [5.333, 10.101, 23.836], [9.411, 5.482, 18.837], [8.747, 9.787, 21.109], [2.608, 6.596, 24.032], [2.933, 1.344, 25.843], [10.628, 1.351, 25.781], [9.492, 4.489, 21.391], [1.494, 4.846, 24.314], [6.32, 10.212, 20.142], [8.187, 8.35, 25.844], [2.932, 4.844, 25.844], [9.801, 9.591, 16.302], [5.32, 1.252, 17.84], [6.401, 8.391, 22.13], [10.909, 3.091, 21.721], [1.497, 8.345, 24.312], [5.329, 6.601, 23.837], [2.892, 1.793, 18.098], [8.688, 6.901, 21.117], [7.102, 4.97, 18.521], [5.488, 6.23, 18.23], [4.671, 9.382, 16.435], [2.552, 8.153, 19.859], [1.498, 1.345, 24.312], [8.188, 1.348, 25.843], [6.868, 3.06, 20.443], [6.542, 1.242, 22.268], [7.444, 8.383, 20.36], [5.25, 3.094, 21.739], [2.933, 8.347, 25.843], [9.48, 1.631, 21.493], [7.857, 6.599, 24.033], [2.61, 10.097, 24.026], [4.904, 6.53, 21.676], [3.924, 6.791, 19.584], [6.325, 6.515, 20.259], [10.626, 4.851, 25.789], [7.781, 1.206, 20.556], [10.628, 8.348, 25.784], [9.334, 6.597, 25.416], [5.328, 3.104, 23.838], [10.58, 6.6, 23.827], [8.186, 4.849, 25.846], [4.078, 3.095, 25.422], [9.334, 10.098, 25.413], [6.745, 1.348, 24.321], [10.584, 10.1, 23.827], [4.08, 10.095, 25.419], [3.791, 1.548, 15.609], [7.772, 4.983, 20.458], [1.343, 1.306, 22.261], [0.898, 8.309, 16.013], [4.08, 6.595, 25.422], [6.746, 8.35, 24.321], [5.012, 10.191, 21.736], [6.598, 4.926, 22.223], [1.33, 4.858, 22.241], [10.604, 10.244, 21.72], [2.114, 9.986, 16.408], [1.303, 9.326, 14.186], [8.464, 5.673, 17.101], [4.198, 6.548, 16.644], [3.277, 5.655, 15.378], [5.326, 9.868, 17.892], [3.812, 8.47, 21.582], [1.762, 6.62, 15.154], [1.103, 1.703, 14.982], [3.125, 3.988, 16.046], [10.75, 1.188, 17.615], [8.734, 0.402, 16.99], [1.021, 6.715, 20.022], [9.912, 6.874, 16.523], [6.166, 8.232, 18.527], [8.522, 1.552, 15.796], [4.609, 2.819, 16.931], [7.939, 1.251, 12.367], [8.795, 4.35, 16.118], [1.443, 1.273, 18.846], [8.465, 1.15, 18.704], [10.262, 7.252, 18.523], [1.31, 10.205, 19.948], [4.139, 4.726, 21.555], [4.181, 5.58, 13.949], [4.63, 4.127, 18.157], [5.928, 3.271, 16.029], [2.376, 0.62, 14.993], [1.016, 2.711, 19.814], [9.079, 8.477, 18.87], [6.9, 6.475, 16.64], [3.879, 9.573, 18.983]]}, "run_times": ["melt and quench of 2 cells with the learned potential PET-MAD, 64 runs (176 atoms): 2,245 to 7,920 s each on 4 vCPUs (AMD EPYC, Intel Xeon).", "r²SCAN relaxation, 128 runs (176 atoms): 134 to 1,519 s each on 16 vCPUs (AMD EPYC, Intel Xeon).", "HSE06 single point, 4 runs (176 atoms): 613 to 1,022 s each on 16 vCPUs (AMD EPYC, Intel Xeon)."]}